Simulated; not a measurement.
{"material": "amorphous Si₅₆H₄₄ at 1.948 g/cm³", "nominal_atomic_percent": {"H": 44.0, "Si": 56.0}, "how_its_cells_were_made": "Learned potentials (NEPs) cooled 6 melts of about 146 atoms (starting temperature 2000 to 2300 K) at 17 to 280 K/ps, at the stated density. Of several coolings of each, the amorphous one of lowest energy was annealed by the learned potential PET-MAD. The amorphous ones were 6 from NEP89. VASP, in r²SCAN+rVV10 without spin, then relaxed each glass's atoms at 0 K. Springs hindered gas molecules from forming while it was hot. The density is an input. So fast a quench leaves far more dangling bonds than a real film has, and the composition may really crystallise or unmix.", "cell": "Number 4 of 6. One cell's values scatter about the glass's.", "atoms_in_the_cell": {"H": 64, "Si": 82}, "structure": {"method": "A learned potential's quench, last relaxed in r²SCAN+rVV10 by our DFT code.", "cubic_cell_side_angstrom": 12.637, "positions_angstrom": {"H": [[12.36, 12.06, 11.98], [2.2, 4.72, 10.16], [7.21, 1.89, 0.31], [11.08, 9.01, 6.85], [4.16, 8.96, 0.75], [1.37, 6.29, 6.42], [1.55, 11.8, 3.14], [9.89, 2.45, 9.4], [7.46, 7.07, 10.12], [12.32, 9.4, 8.92], [8.46, 5.17, 10.51], [5.99, 10.7, 11.74], [2.41, 11.89, 1.02], [11.67, 5.71, 8.06], [3.2, 7.27, 9.9], [8.61, 10.96, 12.22], [9.1, 10.3, 6.47], [6.23, 8.97, 10.77], [0.74, 2.5, 11.28], [4.68, 12.36, 10.54], [9.76, 8.6, 2.76], [11.68, 10.09, 2.52], [6.52, 4.83, 10.38], [3.93, 11.32, 7.9], [3.18, 3.98, 5.83], [5.84, 9.25, 8.43], [10.25, 6.87, 4.3], [4.28, 1.92, 11.16], [10.94, 0.51, 10.55], [7.68, 11.76, 1.31], [2.33, 9.05, 10.61], [1.86, 7.74, 8.29], [6.69, 0.14, 11.95], [5.05, 0.86, 4.46], [2.92, 2.22, 6.93], [8.69, 8.87, 0.79], [7.23, 3.79, 12.34], [8.17, 6.89, 2.59], [3.77, 10.2, 11.02], [1.17, 10.47, 0.9], [1.59, 9.39, 4.65], [0.95, 2.11, 8.96], [1.69, 5.94, 8.15], [3.07, 4.12, 8.24], [10.11, 4.98, 3.35], [3.81, 1.43, 8.98], [8.98, 0.56, 11.41], [1.14, 1.97, 4.77], [6.15, 6.14, 3.28], [8.81, 8.82, 10.62], [3.85, 6.04, 5.3], [8.78, 2.88, 12.18], [2.19, 12.46, 8.82], [0.64, 9.3, 7.0], [10.41, 4.75, 9.48], [1.01, 0.99, 6.9], [1.42, 11.33, 7.09], [1.75, 0.77, 10.98], [7.7, 9.61, 2.63], [2.26, 10.05, 8.67], [8.14, 3.24, 9.91], [0.75, 12.62, 1.43], [6.41, 9.11, 0.69], [1.51, 11.06, 10.65]], "Si": [[9.58, 4.2, 6.25], [4.16, 1.7, 7.54], [7.5, 8.24, 5.06], [4.14, 4.42, 9.24], [0.33, 8.6, 4.47], [7.77, 1.8, 5.39], [11.37, 11.86, 5.65], [0.25, 6.48, 5.46], [5.82, 3.27, 8.11], [6.61, 1.96, 1.67], [6.82, 11.78, 7.37], [10.06, 5.59, 0.65], [7.56, 11.1, 9.37], [6.23, 3.62, 4.79], [6.06, 4.46, 11.75], [0.94, 12.36, 6.14], [10.6, 0.52, 7.43], [1.31, 12.38, 10.0], [0.4, 7.78, 2.31], [10.81, 7.0, 11.56], [9.47, 6.08, 9.93], [11.31, 10.13, 9.72], [4.49, 6.74, 9.38], [4.08, 3.38, 11.4], [10.15, 3.43, 12.33], [5.28, 8.09, 7.65], [2.87, 3.31, 0.81], [0.93, 5.24, 0.25], [2.6, 6.94, 2.5], [12.09, 12.52, 0.72], [7.37, 2.1, 9.36], [5.82, 7.55, 3.63], [0.48, 4.8, 3.8], [10.76, 11.14, 2.0], [3.72, 7.31, 4.53], [8.31, 1.0, 7.54], [5.09, 11.09, 2.76], [7.39, 3.88, 2.79], [7.83, 5.89, 1.54], [4.12, 10.97, 4.93], [11.64, 12.43, 9.45], [0.36, 6.46, 11.03], [9.44, 3.75, 3.92], [7.2, 6.94, 6.94], [5.91, 6.48, 0.22], [6.19, 7.49, 10.8], [11.49, 2.09, 0.98], [3.75, 7.53, 0.56], [9.16, 9.4, 9.28], [11.35, 2.7, 6.8], [6.32, 9.25, 2.16], [2.32, 12.29, 4.32], [3.87, 3.65, 4.55], [8.11, 12.35, 4.38], [10.87, 3.31, 10.11], [9.21, 7.37, 8.0], [12.52, 2.77, 4.75], [7.79, 10.47, 5.76], [1.96, 9.05, 7.62], [3.79, 1.43, 3.87], [0.75, 2.98, 0.05], [1.99, 8.02, 11.63], [4.64, 11.27, 11.56], [1.1, 5.21, 9.28], [10.31, 12.58, 3.75], [9.66, 8.24, 4.19], [0.04, 3.25, 8.67], [12.04, 5.72, 1.91], [11.13, 9.56, 5.46], [11.27, 9.27, 11.87], [4.63, 12.17, 6.88], [2.66, 4.64, 2.77], [9.46, 10.07, 0.41], [10.91, 6.14, 6.83], [7.21, 4.6, 6.66], [4.29, 1.63, 1.59], [0.61, 9.16, 0.47], [3.88, 12.05, 0.99], [6.96, 12.43, 2.43], [3.72, 8.96, 6.09], [10.93, 2.11, 3.23], [7.63, 0.3, 10.82]]}}, "density": {"method": "It's an input.", "g_per_cm3": 1.95}, "pressure": {"method": "The static pressure at that density, in r²SCAN+rVV10 by our DFT code.", "known_error": "It was within 1.5 GPa of VASP's in 19 films. It depends on the quench, and isn't a prediction of a deposited film's stress.", "gpa": 3.5}, "thermal_conductivity": {"method": "Calculated by the harmonic theory of Allen and Feldman, in r²SCAN+rVV10 without spin, by our plane-wave PAW DFT code. That relaxed the cell's atoms again at its volume, to 0.003 eV/Å, and found its force constants by perturbation theory, at 500 eV and the k-point (¼, ¼, ¼). They were interpolated to 4×4×4 wavevectors. The long-ranged forces of the Born charges are left out in this cell, where the filled and empty levels at that k-point, which may be a defect's, lie within 0.5 eV, and the levels there are smeared by 0.05 eV. A mode's diffusivity sums its couplings to the others by the heat flux, and we gave that sum's delta function a Gaussian's standard deviation of 1.1 meV, which is four spacings of the lower half of the modes. The modes have Bose–Einstein statistics, and the structure is frozen at every temperature. Anharmonicity, the long free paths of sound waves, any electrons' heat and a film's interfaces are left out.", "known_error": "It failed its check, and can read far too low. For 17 films of silicon nitride, silicon and carbon at room temperature, it gave a median 0.7 of the measured value, and 0.4 to 1.0 for eight in ten. It told them apart no better than one constant does. Hydrogenated silicon came out at a third of the measured value, and a bulk diamond-like carbon at under a tenth. Three carbon films read 0.8 to 1.5 at room temperature, and 0.4 to 0.9 at 100 K.", "at_300_k_w_per_m_k": 0.543, "along_x_y_and_z_at_300_k_w_per_m_k": [0.523, 0.574, 0.531], "by_temperature_w_per_m_k": {"100 K": 0.338, "150 K": 0.425, "200 K": 0.481, "250 K": 0.518, "300 K": 0.543, "400 K": 0.573, "500 K": 0.589, "600 K": 0.598}}, "run_times": ["r²SCAN+rVV10 relaxation, perturbation theory and Allen–Feldman sums in our DFT code (146 atoms): 2,190 s on 16 vCPUs (AMD EPYC)."]}